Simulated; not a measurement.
{"formula": "NaLi2Sc3S6", "space_group": "C2/m", "property": "refractive index and optical absorption", "method": {"name": "r²SCAN by independent particles, moved to HSE06's gap, without excitons, local fields, phonons or spin–orbit coupling", "program": "dft", "known_error": "In our tests on 54 crystals with direct gaps over 1.2 eV, it missed the refractive index measured below the gap by 3% on average, while Abbe numbers were about a quarter too high, and absorption near the edge was often only half the measured."}, "notes": ["The onsets share the error of HSE06's gap. In our tests on 150 semiconductors to which it gave 1 to 4 eV, HSE06 missed the measured gap by 0.3 eV on average, and was up to about 1 eV too narrow in ionic ones.", "Coordinates of k are in the reciprocal axes of the conventional cell.", "The remaining notes are on the crystal's structure and ground state.", "The gap in r²SCAN is typically 20 to 30% too narrow, by our tests."], "structure": {"cell": {"a": 16.499, "b": 3.72, "c": 7.589, "beta": 104.89}, "sites": [["Na", "2a", 0, 0, 0], ["Li", "4i", 0.331, 0, 0.6627], ["Sc", "2c", 0, 0, 0.5], ["Sc", "4i", 0.3328, 0, 0.1683], ["S", "4i", 0.1637, 0, 0.5908], ["S", "4i", 0.1725, 0, 0.075], ["S", "4i", 0.4958, 0, 0.2655]], "relaxed_in": "r²SCAN", "starting_structure": "a calculated one from the Alexandria database"}, "values": {"refractive_index_at_long_wavelengths": 2.41, "electronic_permittivity": 5.79, "refractive_index_at_589_nm": 2.56, "refractive_index_at_589_nm_by_polarisation": {"at 35° from c": 2.42, "along b": 2.63, "at 49° from a": 2.63}, "birefringence_at_long_wavelengths": 0.159, "birefringence_at_589_nm": 0.217, "abbe_number": 11, "onset_of_direct_absorption_at_1_per_μm_eV": 3.48, "onset_above_band_gap_eV": 0.86, "onset_of_direct_absorption_at_10_per_μm_eV": 3.58, "direct_absorption_at_589_nm_per_μm": 0, "efficiency_of_an_ideal_solar_cell_0.5_μm_thick_by_direct_absorption_percent": 1.1}, "ground_state": {"method": "r²SCAN", "program": "dft", "energy_above_hull_meV_per_atom": 10, "magnetic_order": "none"}, "notes_on_the_results": {"notes": ["Every transition is moved up by 0.68 eV, which makes the least direct gap 2.80 eV, as in HSE06. The band gap in HSE06 is 2.61 eV, and without phonons nothing is absorbed between the two.", "The transition across r²SCAN's least direct gap, at a point near k = (0.19, 0, 0), is forbidden or nearly so: its Kane energy 2|p|²/m is under 0.01 eV. The first transition at that point whose mean Kane energy is 1 eV or more lies 0.73 eV higher.", "Direct absorption that is under 1 per μm, but can still matter in a thick piece, begins at the least direct gap of 2.80 eV.", "Some polarisation reaches 1 per μm at 3.47 eV, and at 3.67 eV all of them do, a spread of 0.20 eV. The first polarisation lies along b and the last at 35° from c, 90° apart.", "Up to 10 eV, the mean ε₂, smoothed by 0.1 eV, has peaks of 12 at 4.1 eV, 9.9 at 5.9 eV and 5.9 at 9.3 eV.", "Sunlight (AM1.5G) offers 4.9 mA/cm² above the band gap of 2.61 eV, of which a film 500 nm thick on a mirror, with no reflection at its front, absorbs 0.5 by direct transitions. With only the radiative loss of a perfect absorber with that gap, a film's efficiency would be 1.1%."]}, "run_times": {"this_property": ["HSE06 single point with band energies (12 atoms, 36 k-points, bands at 5 k-points): 17 s on 16 vCPUs (Intel Xeon).", "r²SCAN single point with independent-particle optics (12 atoms, 80 k-points, 102 bands, k·p interpolation between the k-points): 63 s on 4 vCPUs (Intel Xeon).", "r²SCAN single point with independent-particle optics (12 atoms, 80 k-points, 1 k-point for the optics, 35 empty bands): 20 s on 4 vCPUs (Intel Xeon).", "Together these used 10 vCPU-minutes."]}}